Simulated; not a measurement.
{"formula": "TlFePuO6", "space_group": "C2/c", "property": "altermagnetism and spin splitting", "method": {"name": "r²SCAN+U (U = 2.5 eV on Fe and 1 eV on Pu)", "program": "dft", "known_error": "Its classing of a given order agreed with a second analysis for all 137 antiferromagnets in our tests, so it is as sure as the calculated order and structure."}, "notes": ["These values belong to the calculated collinear order, which may well not be the real one, and another order would have others.", "In the calculated order, spins are opposed in all of the Fe–Pu pairs at 3.07 Å and in none at 3.14 Å. The real crystal's pattern can be another.", "The values leave out spin–orbit coupling.", "The remaining notes are on the crystal's structure and ground state.", "The moments on plutonium are the spins alone, without the orbital moment, which opposes the spin and is usually as large or larger. The real moments on plutonium, and their order, may be quite different, or they may vanish.", "An order of f orbitals can distort a crystal far more here than it really does.", "In our tests on oxides, the gap in r²SCAN with a U missed measured ones by 0.5 eV on average, and was about as often too wide as too narrow.", "With spin–orbit coupling a gap in r²SCAN+U is usually too narrow, so it needn't be nearer the real one than the gap without.", "r²SCAN+U can choose the wrong magnetic order, or give one to a crystal that really has none."], "caution": "The crystal's structure or ground state is in some doubt; see the notes after the results.", "values": {"is_altermagnet": false, "largest_spin_moment_within_a_sphere_μB": 3.92}, "structure": {"cell": {"a": 5.579, "b": 9.018, "c": 9.53, "beta": 91.14}, "sites": [["Tl", "4a", 0, 0, 0], ["Fe", "4e", 0, 0.3086, 0.25], ["Pu", "4e", 0, 0.6494, 0.25], ["O", "8f", 0.1395, 0.4853, 0.1393], ["O", "8f", 0.1553, 0.1628, 0.128], ["O", "8f", 0.1803, 0.1981, 0.6427]], "relaxed_in": "r²SCAN+U (U = 2.5 eV on Fe and 1 eV on Pu)", "starting_structure": "a calculated one from the Alexandria database"}, "ground_state": {"method": "r²SCAN+U", "program": "dft", "energy_above_hull_meV_per_atom": 156, "magnetic_order": "antiferromagnetic"}, "notes_on_the_results": {"notes": ["It isn't an altermagnet, since a translation takes one spin's atoms to the other's, which makes the two spins' bands the same at every k-point. None of the orders that were searched is one.", "The remaining notes are on the crystal's structure and ground state.", "The crystal's relaxation began in space group P-31c with 18 atoms in the primitive cell, and didn't keep that symmetry.", "The ground state's band edges weren't searched for again with spin–orbit coupling, so its gap with that may be too wide."]}}